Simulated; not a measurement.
{"step": "Rh(C2H5)F5* → RhF5* + C2H5*", "face": "RhAl(110)", "about": "Part of a network of reactions for the thermal atomic layer deposition of RhAl on itself. The slab was cut from the crystal at rev-vdW-DF2's lattice (a = 2.990 Å), and is 6.4 Å thick, with its lowest 50% of atoms held and Al and Rh outermost. In rev-vdW-DF2 it had the lowest surface energy of 8 endings of 5 low-index faces that aren't polar, each in its smallest cell, at chemical potentials midway between those of the film's equilibria with its two neighbouring solids. In rev-vdW-DF2's tests of this slab with Cl, CO and an adatom, a finer k-mesh than the energies' moved an energy of adsorption by up to 0.04 eV (2.3%), a wider cell (where the site was the same) by 0.009 eV (0.5%), and more held layers by 0.06 eV (3.7%), where the percentages are of those energies' mean size.", "method": "Plane-wave PAW DFT in our DFT code. rev-vdW-DF2 made the structures and vibrations, from starts that learned potentials proposed, and r²SCAN+rVV10, optB88-vdW and RPBE are single points on those structures. optB88-vdW is close kin to rev-vdW-DF2, so their agreement shows little, and RPBE has no dispersion, so it binds large fragments too weakly. A star marks what is adsorbed. Each fragment is alone in its cell on a clean face, where a film that grows is crowded and rough. Energies are electronic, with no zero-point energy unless they say so. The slab is Al32Rh32, with its lowest 32 atoms held, in a cell of 1.01 nm² by 25 Å, with a dipole correction. Its k-mesh is 2×2 shifted for structures and 3×3 for energies, which are extrapolated from a Gaussian smearing of 0.2 eV. Each energy had a search for lower electronic states. rev-vdW-DF2's also tested for a magnet, and the other methods have spin only where it found one. Wavenumbers are with the slab held still, so by the reduced mass the stretch of a bond to one of its atoms is too low, by up to about half where that atom is much the lighter. Reactants and products are each at their lowest found, and apart, from runs that aren't among those timed here. Atoms count as bonded within 1.22 times the sum of their covalent radii plus 0.1 Å, and hollows of different stacking aren't told apart.", "search": "The learned potential PET-MAD began 36 scans and 80 guesses with the bonds half made, and refined the lowest, which it also tried at 24 other places. Another learned potential climbed from 32 copies of the lowest tops. DFT tried 1 of the lowest paths, and a lower one may exist. Moves between sites and conformers are taken to be faster than the step. One calculator jumped between all these structures, which is the likely cause of any warning on its trajectory's energy.", "known_errors": ["Against 15 barriers of small molecules on Ru, Rh, Ir and NiAl, derived from measurements (three are those of functionals that match molecular beams, one of them RPBE), the mean absolute error was 0.41 eV (46% of the mean size) in rev-vdW-DF2, 0.50 (55%) in r²SCAN+rVV10, 0.35 (39%) in optB88-vdW and 0.16 (18%) in RPBE. On average rev-vdW-DF2 put the 7 from the gas 0.56 eV (77%) too low, the 5 splittings on the surface 0.29 eV (31%) too low and the 3 recombinations 0.28 eV (22%) too high. In rev-vdW-DF2, 29 differences between them of over 0.2 eV (0.87 on average) were 58% off, and 86% had the right sign. So rev-vdW-DF2 missed our pass mark (0.2 eV and 25%, with differences under 50% off and 85% right in sign). RPBE met it. Trends between faces are barely tested. No measured case had a halogen, a precursor or a large ligand, or was on Mo or a silicide.", "In all 26 whole reactions that were checked against tabulated enthalpies (of metal halides, carbonyls and RuO₄), all four methods put the way from the gaseous precursor to the film too far uphill, by a mean 1.6 to 1.9 eV a molecule (47% to 57% of the mean size). Their spread doesn't show this error, and how it's shared among the steps is unknown.", "A random 162 steps were searched again on PET-MAD alone, about three times as hard and from another seed. In rev-vdW-DF2 its top was over 0.1 eV lower (about 14% of a typical barrier) in 24, and that much higher in 11. Only 10 of the lower ones were converged saddles that lead to the products, and those were at most 0.5 eV lower.", "As a test of the program alone, VASP made r²SCAN+rVV10 single points on the same structures for 1099 steps of smaller fragments without spin. Its barriers differed from our DFT code's by a mean 0.004 eV (0.6% of their mean size), and by at most 0.03."], "outcome": "On the lowest proposed path DFT found no saddle, and its start relaxed straight to the products. The top is no stationary point: DFT relaxed it with its reacting coordinates held where PET-MAD's path was highest, and with springs on any other bond within the adsorbate that was about to part.", "rates": {"about": "By transition-state theory, at kT/h over the highest in free energy of the top and the two sides, with no tunnelling, diffusion or count of equivalent paths. Where two fragments meet, a constant is per site, and is to be multiplied by both coverages. The adsorbate's atoms vibrate harmonically on a rigid slab, with imaginary modes and those under 50 cm⁻¹ raised to that, which understates the entropy of what is loosely bound.", "°C": [200, 300, 400]}, "in_rev-vdW-DF2": {"apart": {"RhF5*": "Rh to 1 Rh; F to 1 Al (×4)", "C2H5*": "C to 1 Rh"}, "along_the_path": {"top": {"eV_against_the_top_on_the_structures_mesh": 0.0, "parting_Rh1–C2_Å": 2.85, "bonded": "Rh to 1 Rh; C to 1 Al; F to 1 Al (×3)"}, "after": {"eV_against_the_top_on_the_structures_mesh": -2.25, "parting_Rh1–C2_Å": 3.69, "bonded": "Rh to 2 Al and 2 Rh; C to 1 Rh; F to 1 Al and 1 Rh (×2); F to 1 Al (×2)"}}, "at_the_top": {"bonds_to_the_slab_Å": {"Rh1–Rh(s)": [2.85], "C2–Al(s)": [2.09], "F10–Al(s)": [1.74], "F11–Al(s)": [1.75], "F12–Al(s)": [1.75]}, "own_bonds_Å": {"Rh1–H4": 1.93, "C2–C5": 1.53, "Rh1–F9": 1.88, "Rh1–F10": 2.27, "Rh1–F11": 2.27, "Rh1–F12": 2.27, "Rh1–F13": 1.89}, "bader_charge_e": -2.73, "bader_charges_e": {"Rh1": 1.24, "C2": -0.56, "C5": 0.02, "F9": -0.5, "F10": -0.82, "F11": -0.83, "F12": -0.83, "F13": -0.51}, "work_function_eV": {"clean": 5.05, "with_it": 6.47}, "d_band_centre_of_the_bonded_atoms_when_clean_eV": -1.61, "moment_of_the_cell_μB": 0.78, "largest_move_of_a_slab_atom_Å": 0.22, "wavenumbers_cm-1": "59i 23 46 55 62 83 105 129 131 152 163 176 184 186 212 216 234 258 360 480 491 500 510 562 595 827 905 964 1049 1197 1295 1347 1414 1429 2467 2900 2927 2963 3007", "structure_Å": "Rh1 0.00 0.00 2.55; C2 0.15 -2.81 2.13; H3 -0.94 -2.75 2.24; H4 0.58 -1.84 2.51; C5 0.71 -3.95 3.00; H6 0.40 -4.94 2.63; H7 1.81 -3.94 3.02; H8 0.34 -3.87 4.03; F9 -1.31 0.20 3.89; F10 -0.67 2.09 1.96; F11 2.08 -0.43 1.73; F12 -2.00 -0.72 1.74; F13 1.29 0.79 3.68; Rh(s) 0.04 -0.37 -0.28; Al(s) 0.92 -2.88 0.19; Al(s) -0.82 2.03 0.22; Al(s) 2.66 -0.46 0.09; Al(s) -2.56 -0.40 0.12"}}, "notes": ["Rh(C2H5)F5* has no energy, as it relaxed to Rh(C2H5)F3* + 2 F*.", "Past the top further bonds part, to give RhF3* + C2H5* + 2 F*, so the path doesn't end at the equation's products, and any backward rate follows only from detailed balance."], "run_times": ["a search for a fragment's poses with the learned potential PET-MAD (77 atoms): 782 s on 16 vCPUs (Intel Xeon).", "a search for a step's saddles with the learned potential PET-MAD (77 atoms): 3,963 s on 16 vCPUs (Intel Xeon).", "rev-vdW-DF2 search for a saddle and its ends in our DFT code, with the learned potential PET-MAD choosing the steps (77 atoms): 10,891 s on 16 vCPUs (Intel Xeon).", "rev-vdW-DF2 relaxation of a slab in our DFT code (64 atoms): 21 s on 16 vCPUs (AMD EPYC).", "rev-vdW-DF2 single point on a slab in our DFT code, with a search for lower electronic states, 3 runs (64 to 77 atoms): 12 to 368 s each on 16 vCPUs (AMD EPYC, Intel Xeon).", "r²SCAN+rVV10 single point on a slab in our DFT code, with a search for lower electronic states, 2 runs (64 to 77 atoms): 72 to 213 s each on 16 vCPUs (AMD EPYC).", "optB88-vdW single point on a slab in our DFT code, with a search for lower electronic states, 2 runs (64 to 77 atoms): 21 to 229 s each on 16 vCPUs (AMD EPYC, Intel Xeon).", "RPBE single point on a slab in our DFT code, with a search for lower electronic states, 2 runs (64 to 77 atoms): 18 to 148 s each on 16 vCPUs (AMD EPYC).", "searches for saddles and their ends with a learned potential, and not DFT (77 atoms): 43 s on one shared H100.", "rev-vdW-DF2 force constants of an adsorbate by finite differences in our DFT code, 3 runs (77 atoms): 500 to 1,849 s each on 16 vCPUs (Intel Xeon)."]}